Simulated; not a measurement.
{"formula": "Se2Br2", "space_group": "Aea2", "property": "spin–orbit splittings at the band edges", "method": {"name": "r²SCAN with spin–orbit coupling", "program": "dft", "known_error": "In our tests on 11 semiconductors with no atom heavier than tellurium, r²SCAN's split-off energies were typically 5% under the measured ones (in Carrier and Wei, arXiv:cond-mat/0403409), while its gaps are usually too narrow, and its spin splittings have had only one test against measurement (Sakano et al., arXiv:1205.3005)."}, "notes": ["The bands, and so the gap, were made self-consistent with spin–orbit coupling, with no atom moved.", "Coordinates of k are in the reciprocal axes of the conventional cell."], "caution": "The crystal's structure or ground state is in some doubt; see the notes after the results.", "structure": {"cell": {"a": 14.528, "b": 6.495, "c": 5.071}, "sites": [["Se", "8b", 0.0508, 0.132, 0], ["Br", "8b", 0.1684, 0.065, 0.3233]], "relaxed_in": "r²SCAN+rVV10", "starting_structure": "a measured one from the Crystallography Open Database"}, "values": {"r²SCAN_gap_without_the_coupling_eV": 1.52, "r²SCAN_gap_with_the_coupling_eV": 1.48, "valence_top_at": "near k = (0.13, 0, 0.39)", "conduction_bottom_at": "near k = (0.17, 0, 0)", "valence_spin_splitting_meV": 12, "conduction_spin_splitting_meV": 32, "conduction_spin_splitting_coefficient_α_eV_Å": 0.23}, "ground_state": {"method": "r²SCAN+rVV10", "program": "dft", "energy_above_hull_meV_per_atom": 1, "magnetic_order": "none"}, "notes_on_the_results": {"notes": ["Without the coupling, neither edge is a threefold level that lies clear of the other bands, so no split-off energy is given.", "Spins at the valence edge: the band's two branches lie 12 meV apart, with their spins along [0 1 0]. The edge is a valley away from the k-points at which time reversal makes them meet, so it has no linear coefficient.", "Spins at the conduction edge: the band's two branches lie 32 meV apart. The edge lies 0.072 Å⁻¹ from Γ, where time reversal makes them meet, and 6.9 meV lower than the band there. Near Γ they part by 2αk, with a linear coefficient α of 0.23 eV Å along [1 0 0], 0.17 along [0 1 0], and next to nothing at right angles to both. The spins circle round the point at right angles to k, in Rashba's pattern. Their component along any one axis makes up at most 64% of their squared length, with each direction of k weighted by its splitting squared. Rashba's pattern makes up 98% of the spins' squared length, with the same weights.", "The remaining notes are on the crystal's structure and ground state.", "Its volume ends 5% smaller than in the measured structure from which it began. The calculation leaves out thermal and zero-point expansion.", "In our tests on crystals of molecules, so narrow a gap in r²SCAN+rVV10 was typically 25 to 40% narrower than HSE06's, which may itself be too narrow."]}, "run_times": {"this_property": ["r²SCAN single point, 2 runs (8 atoms): 12 s (48 k-points) and 18 s (216 k-points) on 4 vCPUs (AMD EPYC).", "r²SCAN single point with band energies, 3 runs (8 atoms, 48 k-points): from 10 s (bands at 12 k-points) to 23 s (bands at 83 k-points) on 4 vCPUs (AMD EPYC), summing to 54 s.", "r²SCAN+SOC single point with band energies (8 atoms, 48 k-points, with a search for the band edges over many further k-points): 29 s on 16 vCPUs (AMD EPYC).", "Together these used 13 vCPU-minutes."]}}